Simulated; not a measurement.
{"formula": "CaMn2(P2O7)2", "space_group": "P1", "property": "electric field gradients and quadrupole couplings", "method": {"name": "r²SCAN+U (U = 1.7 eV on Mn)", "program": "dft", "known_error": "In our tests on 74 crystals, none a known magnet or with a U, 83 quadrupole couplings lay typically 10% from the measured ones, but small ones can be far off, and in four salts with nearly degenerate d orbitals Fe's Mössbauer splittings were mostly 1.6 to 3 times too large."}, "notes": ["The gradients are for atoms at rest. Vzz is the tensor's principal value of largest size. A coupling is the size of eQVzz/h, for the isotope's tabulated quadrupole moment Q (Stone, IAEA, INDC(NDS)-0833, 2021). A site's number counts its element's sites in the structure's order.", "The gradients are those of the magnetic state, whose order, uneven filling of the orbitals or slight distortion can give a site a gradient or an asymmetry that the structure's symmetry forbids. Where it makes a site's atoms differ, the largest is given. An NQR line leaves out the hyperfine field of that order, which would split it.", "The remaining notes are on the crystal's structure and ground state.", "In our tests on oxides, the gap in r²SCAN with a U missed measured ones by 0.5 eV on average, and was about as often too wide as too narrow.", "r²SCAN+U can choose the wrong magnetic order, or give one to a crystal that really has none."], "caution": "Some of these results are doubtful; see the notes after them.", "values": {"sites": {"Ca": {"Vzz_1e21_V_per_m2": 2.11, "asymmetry": 0.66, "isotope": "43Ca", "quadrupole_coupling_size_MHz": 2.08, "highest_NQR_line_MHz": 0.426}, "Mn1": {"Vzz_1e21_V_per_m2": -1.15, "asymmetry": 0.45, "Vzz_axis": "at 58° to its shortest bond (to O)", "isotope": "55Mn", "quadrupole_coupling_size_MHz": 9.17, "highest_NQR_line_MHz": 2.65}, "Mn2": {"Vzz_1e21_V_per_m2": -4.35, "asymmetry": 0.11, "Vzz_axis": "at 76° to its shortest bond (to O)", "isotope": "55Mn", "quadrupole_coupling_size_MHz": 34.7, "highest_NQR_line_MHz": 10.4}, "P1": {"Vzz_1e21_V_per_m2": 3.73, "asymmetry": 0.41}, "P2": {"Vzz_1e21_V_per_m2": 4.46, "asymmetry": 0.24}, "P3": {"Vzz_1e21_V_per_m2": 5.94, "asymmetry": 0.46}, "P4": {"Vzz_1e21_V_per_m2": 8.78, "asymmetry": 0.54}, "O1": {"Vzz_1e21_V_per_m2": 8.94, "asymmetry": 0.77, "isotope": "17O", "quadrupole_coupling_size_MHz": 5.53, "highest_NQR_line_MHz": 1.52}, "O2": {"Vzz_1e21_V_per_m2": 13.0, "asymmetry": 0.51, "isotope": "17O", "quadrupole_coupling_size_MHz": 8.07, "highest_NQR_line_MHz": 2.31}, "O3": {"Vzz_1e21_V_per_m2": 11.4, "asymmetry": 0.17, "isotope": "17O", "quadrupole_coupling_size_MHz": 7.08, "highest_NQR_line_MHz": 2.11}, "O4": {"Vzz_1e21_V_per_m2": 11.8, "asymmetry": 0.09, "isotope": "17O", "quadrupole_coupling_size_MHz": 7.31, "highest_NQR_line_MHz": 2.19}, "O5": {"Vzz_1e21_V_per_m2": 8.13, "asymmetry": 0.22, "isotope": "17O", "quadrupole_coupling_size_MHz": 5.03, "highest_NQR_line_MHz": 1.5}, "O6": {"Vzz_1e21_V_per_m2": 13.7, "asymmetry": 0.43, "isotope": "17O", "quadrupole_coupling_size_MHz": 8.49, "highest_NQR_line_MHz": 2.46}, "O7": {"Vzz_1e21_V_per_m2": 10.5, "asymmetry": 0.19, "isotope": "17O", "quadrupole_coupling_size_MHz": 6.48, "highest_NQR_line_MHz": 1.93}, "O8": {"Vzz_1e21_V_per_m2": 7.35, "asymmetry": 0.36, "isotope": "17O", "quadrupole_coupling_size_MHz": 4.55, "highest_NQR_line_MHz": 1.33}, "O9": {"Vzz_1e21_V_per_m2": 9.33, "asymmetry": 0.9, "isotope": "17O", "quadrupole_coupling_size_MHz": 5.77, "highest_NQR_line_MHz": 1.55}, "O10": {"Vzz_1e21_V_per_m2": 11.7, "asymmetry": 0.32, "isotope": "17O", "quadrupole_coupling_size_MHz": 7.27, "highest_NQR_line_MHz": 2.14}, "O11": {"Vzz_1e21_V_per_m2": 10.6, "asymmetry": 0.37, "isotope": "17O", "quadrupole_coupling_size_MHz": 6.53, "highest_NQR_line_MHz": 1.91}, "O12": {"Vzz_1e21_V_per_m2": 9.58, "asymmetry": 0.81, "isotope": "17O", "quadrupole_coupling_size_MHz": 5.93, "highest_NQR_line_MHz": 1.62}, "O13": {"Vzz_1e21_V_per_m2": 8.06, "asymmetry": 0.26, "isotope": "17O", "quadrupole_coupling_size_MHz": 4.99, "highest_NQR_line_MHz": 1.48}, "O14": {"Vzz_1e21_V_per_m2": 10.6, "asymmetry": 0.33, "isotope": "17O", "quadrupole_coupling_size_MHz": 6.56, "highest_NQR_line_MHz": 1.93}}}, "structure": {"cell": {"a": 5.108, "b": 6.163, "c": 9.363, "alpha": 102.34, "beta": 98.05, "gamma": 105.08}, "sites": [["Ca", "1a", 0.0037, 0.0031, 0.0024], ["Mn", "1a", 0.4565, 0.4939, 0.3357], ["Mn", "1a", 0.9039, 0.9721, 0.6042], ["P", "1a", 0.0449, 0.4974, 0.586], ["P", "1a", 0.3275, 0.969, 0.3632], ["P", "1a", 0.4255, 0.8991, 0.82], ["P", "1a", 0.917, 0.5557, 0.1197], ["O", "1a", 0.0877, 0.394, 0.147], ["O", "1a", 0.1016, 0.8246, 0.2169], ["O", "1a", 0.187, 0.0103, 0.4925], ["O", "1a", 0.1972, 0.4653, 0.4603], ["O", "1a", 0.2186, 0.0309, 0.7933], ["O", "1a", 0.2642, 0.6294, 0.7365], ["O", "1a", 0.4735, 0.1867, 0.3216], ["O", "1a", 0.5108, 0.9246, 0.9843], ["O", "1a", 0.5334, 0.8315, 0.3898], ["O", "1a", 0.658, 0.5091, 0.185], ["O", "1a", 0.686, 0.961, 0.7562], ["O", "1a", 0.8428, 0.6382, 0.557], ["O", "1a", 0.8698, 0.593, 0.9676], ["O", "1a", 0.8779, 0.2722, 0.6106]], "relaxed_in": "r²SCAN+U (U = 1.7 eV on Mn)", "starting_structure": "a calculated one from the Materials Project"}, "ground_state": {"method": "r²SCAN+U", "program": "dft", "energy_above_hull_meV_per_atom": 49, "magnetic_order": "ferromagnetic", "kind_of_order_is_decided_in_this_method": false}, "notes_on_the_results": {"notes": ["By Löwdin's projections, Mn1's d orbitals hold 4.93 electrons, and dxy + dx²−y² − (dxz + dyz)/2 − dz² is −0.30, with z along the axis of Vzz; Mn2's d orbitals hold 4.93 electrons, and dxy + dx²−y² − (dxz + dyz)/2 − dz² is −0.45, with z along the axis of Vzz. These counts move charge from anions to cations, so they compare only between sites with like neighbours, and to about 0.03 electron. A positive imbalance makes Vzz more positive, but uneven p orbitals, which aren't counted, often outweigh it.", "Where the asymmetry is near 1, Vzz's sign and axis say little.", "The remaining notes are on the crystal's structure and ground state.", "Another structure of this formula, one from the Materials Project in space group P1 too but with its atoms arranged differently, lies 22 meV per atom below the crystal.", "The magnetic order is undecided, since the lowest states are too close to rank with confidence.", "The gap depends on the order: in r²SCAN+U and on the same k-points, another state, with opposed spins and no net moment, has a gap that is 0.05 eV wider.", "The electrons with a U may settle in several states, and this is the lowest that a search found in this cell."]}, "run_times": {"this_property": ["r²SCAN+U single point with electric field gradients (21 atoms, 144 k-points, spin-polarised): 78 s on 16 vCPUs (AMD EPYC).", "r²SCAN+U single point (21 atoms, 144 k-points, spin-polarised): 88 s on 16 vCPUs (AMD EPYC).", "Together these used 44 vCPU-minutes."]}}